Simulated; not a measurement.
{"formula": "CaSc4S6", "space_group": "Cmcm", "property": "orbital make-up of the electronic states", "method": {"name": "r²SCAN, with Löwdin's projections of the states", "program": "our DFT code", "known_error": "In our tests on 61 crystals, our DFT code and VASP agreed within 0.05 eV on a centre and 1 point on a share nine times in ten, but another choice of orbitals often changes a share by 10 to 60% of itself, and typically moves a centre by 0.1 eV, or by 0.3 for an early metal's d and 0.7 for a metal's p."}, "notes": ["Our DFT code projects the states on free atoms' orbitals, made orthogonal by Löwdin's method, and our own script averages over energy, so counts and shares are approximate.", "A shell's centre is the mean energy of the middle 80% of its filled states, over all its element's atoms, and its marks are the means around their 10% and 90% points. Its count includes its share of the bonds, so a formally empty shell has one too.", "Energies are from the Fermi level, and states are counted down to −17 eV. A shell may have gaps between its marks, so its centre is a mean and needn't be a level. Weight in a distant band can pull a mark far out, and the centre too.", "Densities of states are of both spins, and are converged to about 5%, except beside narrow peaks and in dips. Those at the Fermi level are averaged over about 0.1 eV, so beside a steep edge they take in its tail.", "The rest of the states lies in shells that aren't named, such as most elements' outer s, or in no orbital, as between the atoms. Most metals' empty p shells aren't projected on, so their neighbours' counts and shares take in part of that weight.", "The empty d shell of Ca is projected on for the shares, and not for the counts.", "The d shells of Ca and Sc are wide enough to take in part of the neighbours' states, so their weight in the filled states and at the Fermi level can be too high."], "values": {"filled_shells": {"Sc 3d": {"electrons_per_atom": 1.8, "centre_eV": null, "lower_mark_eV": null, "upper_mark_eV": -0.3}, "S 3p": {"electrons_per_atom": 4.9, "centre_eV": -4.57, "lower_mark_eV": -6.3, "upper_mark_eV": -3.0}}, "states_at_the_fermi_level_per_eV_per_atom": 0.38, "mean_states_per_eV_per_atom_in_ranges_from_the_fermi_level": {"−1.5 to 0 eV": 0.12, "−0.3 to 0 eV": 0.31, "0 to 0.3 eV": 0.39, "0 to 1.5 eV": 0.74}, "shares_at_the_fermi_level_percent": {"Sc 3d": 83, "S 3p": 9, "Ca 3d": 2, "the rest": 7}, "states_at_the_fermi_level_per_eV_per_atom_of_its_element": {"Ca 3d": 0.066, "Sc 3d": 0.86, "S 3p": 0.06}}, "structure": {"cell": {"a": 3.705, "b": 12.192, "c": 19.153}, "sites": [["Ca", "4c", 0, 0.1561, 0.25], ["Sc", "8f", 0, 0.0946, 0.629], ["Sc", "8f", 0, 0.3631, 0.5407], ["S", "4a", 0, 0, 0], ["S", "4c", 0, 0.8242, 0.25], ["S", "8f", 0, 0.2715, 0.0836], ["S", "8f", 0, 0.4569, 0.6597]], "relaxed_in": "r²SCAN", "starting_structure": "a calculated one from the Alexandria database"}, "ground_state": {"method": "r²SCAN", "program": "our DFT code", "energy_above_hull_meV_per_atom": 36, "magnetic_order": "none"}, "notes_on_the_results": {"notes": ["Part of Sc 3d lies far down, among the s bands, which pull its lower mark down to −10.3 eV, and can pull its centre too, which comes out at −4.03 eV, so neither is given as a value.", "Within 1.5 eV of the Fermi level the density of states, per eV and atom and averaged over about 0.1 eV, is highest (1.35) at +1.40 eV. Unaveraged, it is under 0.002, as in a gap or a very light band, from about −2.03 to −1.33 eV."]}, "run_times": {"this_property": ["Our DFT code, r²SCAN single point with density of states, 2 runs (22 atoms, 300 k-points, 1,444-point k-mesh for the density of states): 1.7 to 1.8 min each on 16 vCPUs (AMD EPYC).", "Of these, the runs added for the analysis of the shells (methods run: r²SCAN) used 28 vCPU-minutes.", "Of these, the runs added for the analysis of the Fermi level (methods run: r²SCAN) used 28 vCPU-minutes.", "A calculation may also rest on runs that weren't added for it."]}}